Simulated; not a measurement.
{"formula": "MoSe2", "space_group": "P6_3/mmc", "property": "a dopant's or impurity's charge states, levels and formation energy", "of": {"defect": "interstitial Fe"}, "series": ["Guests between the atoms in MoSe2 (P6_3/mmc)", "Fe between the atoms in different crystals"], "results": {"r²SCAN+rVV10": {"method": {"name": "r²SCAN+rVV10 supercell at one k-point, searched from several starting structures in PBEsol, corrected for its size, and set against HSE06's band edges, with the energies of the states that are stable or nearly so from a larger supercell of 114 atoms at four k-points", "program": "VASP 6.6.1 for the supercells and the alignment of the band edges, and our DFT code for the host's permittivities, gap in HSE06 and competing phases, with our own scripts for the search, the relaxations and the size correction", "known_error": "As it's run here, against 10 measured levels of interstitials (all in Si or Ge), this method was 0.08 eV off on average, or 7% of the gap (18% at worst), where guessing mid-gap is 27% off. Any that it didn't find in the gap (2) count as at its edge. That passed our mark. The tests of the method as it's run here weren't blind: the calculation, and our rules for which values count, were refined after results on those cases had been seen, though nothing was fitted to them. Formation energies were checked only for 8 interstitial 3d metals in Si, and were 0.43 eV (16%) from measured ones on average, and mostly too low.", "formation_energies": "They are VASP's, all lowered by 0.04 eV, which is our DFT code's difference from it on single points at a charge of +1, each with its own elements. That is because VASP's PAW files here are lighter."}, "values": {"host_band_gap_in_HSE06_eV": 1.39, "stable_charges": [2, 1, 0, -1], "transition_levels": [{"charges": "+2/+1", "above_valence_band_eV": 0.16, "below_conduction_band_eV": 1.23}, {"charges": "+1/0", "above_valence_band_eV": 0.92, "below_conduction_band_eV": 0.47}, {"charges": "0/-1", "above_valence_band_eV": 1.22, "below_conduction_band_eV": 0.17}], "formation_energy_with_fermi_level_at_valence_band_top_eV": {"+2": 1.27, "+1": 1.43, "0": 2.35, "-1": 3.57, "-2": 5.18}, "formation_energy_with_fermi_level_in_mid_gap_eV": 2.13, "growth_for_these_energies": {"favours_the_defect": "most", "chemical_potentials_from_elements_at_0_K_eV": {"Fe": 0.0}, "in_equilibrium_with": ["elemental Fe"]}, "unpaired_electrons": {"+2": 4, "+1": 3, "0": 2, "-1": 1}}, "bader_charges": {"method": "Bader's partition of r²SCAN+rVV10's density in our DFT code, on VASP's structures and spins, in units of e. They are usually much smaller than formal charges.", "by_the_cell's_charge": {"+2": {"guest": 1.04, "nearest_neighbours": [{"element": "Se", "count": 6, "mean_charge": -0.63, "in_the_perfect_crystal": -0.53}]}, "+1": {"guest": 0.68, "nearest_neighbours": [{"element": "Se", "count": 4, "mean_charge": -0.62, "in_the_perfect_crystal": -0.53}]}, "0": {"guest": 0.56, "nearest_neighbours": [{"element": "Se", "count": 4, "mean_charge": -0.62, "in_the_perfect_crystal": -0.53}]}, "−1": {"guest": 0.5, "nearest_neighbours": [{"element": "Mo", "count": 1, "mean_charge": 0.99, "in_the_perfect_crystal": 1.07}, {"element": "Se", "count": 4, "mean_charge": -0.63, "in_the_perfect_crystal": -0.53}]}}}, "second_code": {"method": "Our DFT code repeated the stable states in r²SCAN+rVV10 as single points on VASP's structures and spins, with its own PAW files and its own energies of the elements. It then searched each for a lower electronic state, with the spin free and the atoms held. The structures, the band edges, any change in a larger supercell and any hydrogen-like estimate are taken from the first calculation, so those aren't checked.", "levels_above_valence_band": {"(+2/+1)": {"VASP_eV": 0.16, "dft_eV": 0.19, "difference_as_percent_of_the_gap": 2.2}, "(+1/0)": {"VASP_eV": 0.92, "dft_eV": 0.95, "difference_as_percent_of_the_gap": 2.2}, "(0/−1)": {"VASP_eV": 1.22, "dft_eV": 1.24, "difference_as_percent_of_the_gap": 1.4}}, "formation_energy_from_the_elements_in_mid_gap": {"VASP_eV": 2.17, "dft_eV": 2.13, "difference_as_percent": -1.8}, "search_by_charge": {"+2": "It found no state more than 0.05 eV lower.", "+1": "It found no state more than 0.05 eV lower.", "0": "It found no state more than 0.05 eV lower.", "−1": "It found no state more than 0.05 eV lower."}}}, "HSE06": {"method": {"name": "HSE06 supercell at one k-point, with the atoms relaxed from where r²SCAN+rVV10 left them after a search in PBEsol, and also from where the other hybrid did, and corrected for its size, with r²SCAN+rVV10's changes of energy in a larger supercell of 114 atoms at four k-points", "program": "Our DFT code, after the semilocal runs in VASP 6.6.1, with our own scripts for the search, the relaxations and the size correction", "known_error": "As it's run here, against 9 measured levels of interstitials (all in Si or Ge), this method was 0.13 eV off on average, or 12% of the gap (28% at worst), where guessing mid-gap is 26% off. Any that it didn't find in the gap (2) count as at its edge. That missed our pass mark, since it lacked over a fifth of the levels. It gave no value for 1 more. The tests of the method as it's run here weren't blind: the calculation, and our rules for which values count, were refined after results on those cases had been seen, though nothing was fitted to them."}, "values": {"host_band_gap_eV": 1.41, "stable_charges": [2, 1, 0, -1], "transition_levels": [{"charges": "+2/+1", "above_valence_band_eV": 0.42, "below_conduction_band_eV": 0.99}, {"charges": "+1/0", "above_valence_band_eV": 1.18, "below_conduction_band_eV": 0.23}, {"charges": "0/-1", "above_valence_band_eV": 1.37, "below_conduction_band_eV": 0.05}], "capture_of_a_carrier": {"check_of_the_relaxation_energy": {"method": "r²SCAN+rVV10 in VASP, on its own structures, corrected for each cell's size", "in_the_first_supercell_at_one_k_point_eV": 0.02, "in_114_atoms_with_four_k_points_eV": 0.02}, "charge_before": 2, "captures": "electron", "zero_phonon_line_eV": 0.99, "relaxation_energy_eV": 0.02, "mean_phonon_energy_meV": null, "huang_rhys_factor": null, "classical_barrier_to_nonradiative_capture_eV": null, "emission_peak_if_radiative_eV": 0.97, "emission_width_at_300_K_eV": 0.07}}}, "DD-RSH-CAM": {"method": {"name": "DD-RSH-CAM supercell at one k-point, with the atoms relaxed from where r²SCAN+rVV10 left them after a search in PBEsol, and also from where the other hybrid did, and corrected for its size, with r²SCAN+rVV10's changes of energy in a larger supercell of 114 atoms at four k-points", "program": "Our DFT code, after the semilocal runs in VASP 6.6.1, with our own scripts for the search, the relaxations and the size correction", "known_error": "As it's run here, against 9 measured levels of interstitials (all in Si or Ge), this method was 0.23 eV off on average, or 20% of the gap (54% at worst), and mostly too high, where guessing mid-gap is 26% off. Any that it didn't find in the gap (2) count as at its edge. That missed our pass mark, since it lacked over a fifth of the levels. It gave no value for 1 more. The tests of the method as it's run here weren't blind: the calculation, and our rules for which values count, were refined after results on those cases had been seen, though nothing was fitted to them."}, "values": {"host_band_gap_eV": 1.38, "stable_charges": null, "transition_levels": [{"charges": "+2/0", "above_valence_band_eV": null, "below_conduction_band_eV": null}]}}}, "formation_energy_from_the_elements_in_mid_gap": {"about": "The guest comes from its element at 0 K, and any atom that it replaces returns to its own, so no compound limits their chemical potentials. The Fermi level is in the middle of HSE06's gap, and each method has its own lowest charge there. The elements have r²SCAN's structures and magnetic orders in each method, but for weak moments and moves worth under 0.05 eV, and any change that r²SCAN found in a larger supercell is added in each. Unless it's noted otherwise, the r²SCAN and rev-vdW-DF2 values are VASP's, shifted by our DFT code's difference from it on single points in r²SCAN. The HSE06 value comes from the same code and supercells as its levels, with no dispersion forces. The rev-vdW-DF2 value comes from single points in VASP on r²SCAN's structures and spins, at each charge within 0.5 eV of the lowest in r²SCAN. HSE06's and rev-vdW-DF2's formation energies haven't been checked against measurements. The charge in mid-gap is +1 in r²SCAN+rVV10, +1 in HSE06, 0 in rev-vdW-DF2. HSE06's value rests on elemental Fe, and a hybrid is poorly suited to a magnetic metal.", "r²SCAN+rVV10": {"program": "VASP, shifted towards our DFT code", "charge": 1, "energy_eV": 2.13}, "HSE06": {"program": "our DFT code", "charge": 1, "energy_eV": 1.75, "by_charge_with_fermi_level_at_valence_band_top_eV": {"+2": 0.62, "+1": 1.04, "0": 2.22, "−1": 3.59}}, "rev-vdW-DF2": {"program": "VASP, shifted towards our DFT code", "charge": 0, "energy_eV": 2.33}, "agreement": {"on_the_sign": "they agree", "spread_eV": 0.58, "spread_as_percent_of_the_mean_size": 28}}, "explaining_quantities": {"about": "These are for the first supercell, and the charges that came out stable, except those whose energy is only an estimate. Each functional relaxes from the last one's structure, and stops once it's predicted to gain under 8 meV more (16 in r²SCAN, after its first step), so distances may be a few hundredths of an Å off its own minimum, or still the last one's. One k-point can split bonds that should be equal, by as much as 6% for a soft centre in a narrow gap, and so a splitting of that size doesn't show a real distortion. A guest's move off its site may be false too. Orbitals are Kohn–Sham ones at the supercell's one k-point, which misses the band edges, and count from that functional's own valence-band top with no correction for the cell's charge, so they aren't transition levels. The nearest atoms needn't all be bonded.", "host_band_edges_on_r²SCAN+rVV10's_structure_with_the_mean_potentials_aligned": {"r²SCAN+rVV10": {"valence_band_top_eV": 0.0, "conduction_band_bottom_eV": 0.98}, "HSE06": {"valence_band_top_eV": -0.24, "conduction_band_bottom_eV": 1.15}}, "host_static_permittivity_in_r²SCAN_principal_values": [6.8, 16.4, 16.4], "r²SCAN+rVV10": {"moments_and_shares": "within VASP's atomic spheres", "by_charge": {"+2": {"nearest_atoms_Å": {"Se": [2.53, 2.53, 2.53, 2.53, 2.53, 2.53]}, "largest_move_of_a_host_atom_Å": 0.05, "the_cell's_moment_μB": 4, "moment_on_the_guest_μB": 3.35, "highest_filled_orbital": {"eV": -0.25, "percent_on_the_guest": 1}, "lowest_empty_orbital": {"eV": 0.25, "percent_on_the_guest": 74}}, "+1": {"nearest_atoms_Å": {"Se": [2.27, 2.32, 2.33, 2.33]}, "largest_move_of_a_host_atom_Å": 0.19, "the_cell's_moment_μB": 3, "moment_on_the_guest_μB": 2.54, "highest_filled_orbital": {"eV": 0.03, "percent_on_the_guest": 72}, "lowest_empty_orbital": {"eV": 0.91, "percent_on_the_guest": 21}}, "0": {"nearest_atoms_Å": {"Se": [2.23, 2.27, 2.28, 2.29]}, "largest_move_of_a_host_atom_Å": 0.13, "the_cell's_moment_μB": 2, "moment_on_the_guest_μB": 2.1, "highest_filled_orbital": {"eV": 0.5, "percent_on_the_guest": 47}, "lowest_empty_orbital": {"eV": 0.99, "percent_on_the_guest": 17}}, "-1": {"nearest_atoms_Å": {"Se": [2.22, 2.25, 2.26, 2.27], "Mo": [2.7]}, "largest_move_of_a_host_atom_Å": 0.15, "the_cell's_moment_μB": 1, "moment_on_the_guest_μB": 1.96, "highest_filled_orbital": {"eV": 0.79, "percent_on_the_guest": 27}, "lowest_empty_orbital": {"eV": 1.25, "percent_on_the_guest": 13}}}}, "HSE06": {"moments_and_shares": "Hirshfeld's and Voronoi's, in our DFT code", "by_charge": {"+2": {"nearest_atoms_Å": {"Se": [2.55, 2.55, 2.55, 2.55, 2.56, 2.56]}, "largest_move_of_a_host_atom_Å": 0.06, "the_cell's_moment_μB": 4, "moment_on_the_guest_μB": 3.5, "highest_filled_orbital": {"eV": -0.27, "percent_on_the_guest": 0}, "lowest_empty_orbital": {"eV": 1.35, "percent_on_the_guest": 10}}, "+1": {"nearest_atoms_Å": {"Se": [2.29, 2.38, 2.38, 2.39]}, "largest_move_of_a_host_atom_Å": 0.23, "the_cell's_moment_μB": 3, "moment_on_the_guest_μB": 2.7, "highest_filled_orbital": {"eV": -0.22, "percent_on_the_guest": 2}, "lowest_empty_orbital": {"eV": 1.49, "percent_on_the_guest": 6}}, "0": {"nearest_atoms_Å": {"Se": [2.3, 2.36, 2.36, 2.36], "Mo": [2.82]}, "largest_move_of_a_host_atom_Å": 0.17, "the_cell's_moment_μB": 2, "moment_on_the_guest_μB": 2.59, "highest_filled_orbital": {"eV": 1.04, "percent_on_the_guest": 7}, "lowest_empty_orbital": {"eV": 1.6, "percent_on_the_guest": 5}}, "-1": {"nearest_atoms_Å": {"Se": [2.31, 2.34, 2.35, 2.37], "Mo": [2.81]}, "largest_move_of_a_host_atom_Å": 0.2, "the_cell's_moment_μB": 1, "moment_on_the_guest_μB": 2.57, "highest_filled_orbital": {"eV": 0.84, "percent_on_the_guest": 6}, "lowest_empty_orbital": {"eV": 1.53, "percent_on_the_guest": 5}}}}, "DD-RSH-CAM": {"moments_and_shares": "Hirshfeld's and Voronoi's, in our DFT code", "by_charge": {"+2": {"is_settled": false, "nearest_atoms_Å": {"Se": [2.57, 2.57, 2.57, 2.57, 2.57, 2.57]}, "largest_move_of_a_host_atom_Å": 0.08, "the_cell's_moment_μB": 4, "moment_on_the_guest_μB": 3.66, "highest_filled_orbital": {"eV": -0.24, "percent_on_the_guest": 0}, "lowest_empty_orbital": {"eV": 1.32, "percent_on_the_guest": 10}}, "0": {"is_settled": false, "nearest_atoms_Å": {"Se": [2.57, 2.58, 2.58, 2.58, 2.59, 2.6]}, "largest_move_of_a_host_atom_Å": 0.1, "the_cell's_moment_μB": 4, "moment_on_the_guest_μB": 3.71, "highest_filled_orbital": {"eV": 1.11, "percent_on_the_guest": 7}, "lowest_empty_orbital": {"eV": 1.61, "percent_on_the_guest": 2}}}}}, "structure": {"host": {"relaxed_in": "r²SCAN+rVV10", "relaxed_by": "our DFT code", "cell": {"a": 3.305, "c": 13.093}, "sites": [["Mo", "2c", "1/3", "2/3", 0.25], ["Se", "4f", "1/3", "2/3", 0.6234]], "starting_structure": "a calculated one from the Materials Project"}, "defect_in_r²SCAN+rVV10": {"supercell_vectors_Å": [[9.916, 0.0, 0.0], [4.958, 8.588, 0.0], [0.0, 0.0, 13.093]], "the_16_nearest_atoms_from_the_guest_by_charge_Å": {"+2": [["Se", 0.02, -1.91, 1.66], ["Se", -1.65, 0.97, 1.65], ["Se", -0.02, 1.91, -1.66], ["Se", 1.65, -0.97, -1.65], ["Se", 1.66, 0.95, 1.66], ["Se", -1.66, -0.95, -1.66], ["Mo", -1.66, -0.96, 3.3], ["Mo", 1.66, 0.96, -3.31], ["Mo", 0.0, 1.92, 3.31], ["Mo", 0.0, -1.92, -3.31], ["Mo", 1.66, -0.96, 3.32], ["Mo", -1.66, 0.96, -3.33], ["Se", -3.31, -1.9, 1.64], ["Se", 3.31, 1.9, -1.64], ["Se", 3.31, -1.9, 1.65], ["Se", -3.31, 1.9, -1.65]], "+1": [["Se", 0.0, 0.03, -2.27], ["Se", 0.0, 1.98, 1.22], ["Se", 1.72, -0.99, 1.22], ["Se", -1.72, -0.99, 1.22], ["Mo", -0.01, -0.01, 2.87], ["Se", 1.65, -2.83, -2.13], ["Se", -1.66, -2.82, -2.13], ["Se", 3.3, 0.03, -2.13], ["Se", -3.3, 0.02, -2.14], ["Se", 1.64, 2.89, -2.13], ["Se", -1.65, 2.89, -2.13], ["Se", -3.31, 1.91, 1.19], ["Se", 0.0, -3.82, 1.19], ["Se", 3.31, 1.91, 1.19], ["Mo", -1.68, -0.94, -3.82], ["Mo", 1.69, -0.94, -3.82]], "0": [["Se", 0.06, 0.02, -2.23], ["Se", -1.71, -0.99, 1.12], ["Se", 0.07, 1.98, 1.13], ["Se", 1.76, -0.93, 1.13], ["Mo", 0.05, 0.02, 2.82], ["Se", -3.25, 0.01, -2.15], ["Se", -1.61, -2.83, -2.15], ["Se", -1.6, 2.88, -2.15], ["Se", -3.25, 1.93, 1.14], ["Se", 1.71, -2.84, -2.16], ["Se", 0.05, -3.79, 1.14], ["Se", 1.7, 2.88, -2.16], ["Se", 3.35, 0.01, -2.16], ["Se", 3.36, 1.94, 1.14], ["Mo", -1.62, -0.95, -3.84], ["Mo", 0.05, 1.96, -3.84]], "-1": [["Se", 0.0, 0.0, -2.22], ["Se", 0.03, 1.99, 1.04], ["Se", 1.77, -0.95, 1.02], ["Se", -1.78, -0.99, 1.01], ["Mo", 0.0, 0.01, 2.7], ["Se", -1.65, -2.84, -2.2], ["Se", 0.01, -3.81, 1.07], ["Se", -3.29, 0.01, -2.2], ["Se", 1.66, -2.84, -2.2], ["Se", 3.31, 0.01, -2.2], ["Se", -3.3, 1.93, 1.08], ["Se", -1.64, 2.88, -2.2], ["Se", 1.65, 2.88, -2.2], ["Se", 3.32, 1.93, 1.09], ["Mo", 1.65, -2.86, 2.73], ["Mo", -1.65, -2.87, 2.74]]}}}, "notes": {"on all the methods": ["Charges from +4 to −2 were calculated, in a supercell of 54 atoms whose images lie 9.9 Å apart. There, at one mean-value k-point, away from Γ, VASP relaxed 98 defect structures with PBEsol, and then, with r²SCAN+rVV10, the best at each charge that the defect held. A relaxation stops, often at its first step in the second functional, once it is predicted to gain under 4 meV more in the first or 8 meV in the second (16 after its first step), and that gain is counted. One that runs out of steps may have up to 50 meV left. The size correction (after Kumagai and Oba) uses a static permittivity of 6.8 to 16.4 by axis. That correction takes the crystal as uniform, and served for the search's comparisons of sites, structures and spins in PBEsol and r²SCAN+rVV10, and for relaxation energies. For the formation energies and levels it was then replaced, in each functional and supercell, by a like correction for a Gaussian charge in a stack of dielectric slabs, one for each layer, with 0.6 Å of vacuum between them and the same overall permittivities. That includes a dipole across the nearest gap between layers, whose size was matched to the far atoms' potentials. None of the tests against measurements used the slabs. Of the structures in PBEsol, 60 began from random places, at charges of +2, +1, 0, −1 and −2, and six of these came to no usable end. Where PBEsol left other forms near the best there, the lowest few were relaxed in r²SCAN+rVV10 too. Last, two in PBEsol began from the best structure of a nearby charge. That stage, with its finds carried to nearby charges, lowered the first supercell's own state by 0.18 eV at +2. Since the first supercell's size can decide between close structures, one more of them, at a charge of +1, was relaxed in r²SCAN+rVV10 in a larger one too. No clearly lower state came of that.", "Only its likeliest places and some random ones were calculated, so a lower one may have been missed.", "A guest that takes a host atom's site, and leaves that atom between the others, can count as this defect too, but the search often misses such forms. The values aren't compared with those of the two as separate defects, which may cost less.", "Only the nearest neighbours are listed, so longer bonds may be left out.", "Every value leaves out spin–orbit coupling, which in r²SCAN+rVV10 hardly changes the host's gap.", "The host was relaxed with its symmetry kept. On a coarser k-mesh that both codes took, VASP's gap with the supercell's PAW files differs from our DFT code's in HSE06 by −0.001 eV (−0.1%), and in DD-RSH-CAM by +0.014 eV (+1.0%).", "DD-RSH-CAM's share of exact exchange comes from the electronic permittivity in r²SCAN, and wasn't made self-consistent. Fitted to the screening in the random-phase approximation on r²SCAN's bands, its inverse range is 1.35 Å⁻¹.", "The search can still miss a lower structure. In 91 settled defects of a random sample, twelve further random starting structures at each charge that they held lowered the least energy at some Fermi level by over 0.1 eV in 11, in r²SCAN's first supercell. The median of those falls was 0.4 eV (17% of the gap), and the largest 1.9 eV. Counting unstable charges too, 27 of 424 states fell by over 0.1 eV. This record's values include no such further random structures.", "At a charge of +2, the stage with random starts replaced the search's earlier state, for a gain of under 0.5 eV. That earlier state didn't go on to any larger supercell or hybrid, where it could be the lower. ", "To scale any error here, 0.1 eV is 7.2% of this crystal's gap in HSE06. The tests and other runs of ours that the methods' notes cite mostly used earlier builds of the programs."], "on r²SCAN+rVV10": ["Aligned by the mean electrostatic potential, HSE06's valence-band top lies 0.24 eV below r²SCAN+rVV10's, and its conduction-band bottom 0.18 eV above r²SCAN+rVV10's, whose gap is 0.98 eV with the supercell's settings. Unless it is said below, a deep level stays put while those edges move, so its depth changes by that edge's shift.", "With r²SCAN+rVV10, VASP also relaxed the states that are stable or nearly so in a larger supercell, of 114 atoms whose images lie 14.4 Å apart, and corrected them likewise. That changed their energies by 0.00 eV at +2, +0.01 eV at +1, 0.00 eV at 0, −0.03 eV at −1 and −0.05 eV at −2. In that cell they and the perfect crystal were last relaxed with four k-points in place of one, which by itself changed their energies by up to 0.01 eV. The results include those changes, while the structures and the relaxation that follows a capture are the first cell's. Any other charge takes the change of the nearest one that was repeated. Counting from the valence-band top, the first cell alone gave (+2/+1) at 0.16 eV; (+1/0) at 0.93 eV; (0/−1) at 1.25 eV.", "At a charge of +2, with four unpaired electrons and 83% of the atoms' spin on one Fe, it has 6 Se at 2.53 Å. At a charge of +1, with three unpaired electrons and 86% of the atoms' spin on one Fe, it has 4 Se at 2.27 to 2.33 Å. At a charge of 0, with two unpaired electrons and 76% of the atoms' spin on one Fe, it has 4 Se at 2.23 to 2.29 Å. At a charge of −1, with one unpaired electron and 64% of the atoms' spin on one Fe, it has 4 Se at 2.22 to 2.27 Å and 1 Mo at 2.70 Å.", "At a charge of 0 the defect can capture a hole from the valence-band top, which frees 0.92 eV. The atoms then move, by 2.2 amu^½ Å in mass-weighted distance, and give 0.12 eV to phonons, so the emission peaks at 0.80 eV. By the forces that set off that motion, the phonons' mean energy is 27 meV, and so the Huang–Rhys factor is 4.6. That makes the band 0.14 eV wide at half its height in the cold, and 0.20 eV at 300 K. The two states' parabolas cross 1.3 eV up, which is the classical barrier to capture without light. Any error in HSE06's gap passes into these energies. Stiff modes rule the phonons' mean energy, so the Huang–Rhys factor is a lower bound. This isn't the light of a transition within Fe's own d or f shells, which wasn't calculated. In our tests of an earlier version of this method in GaN, emission peaks were 0.15 to 0.9 eV too low, or 4 to 26% of its gap.", "Each layer's mean position in its plane was held, since in a supercell one defect can make whole layers slide, as it couldn't in a large crystal. Where Fe has a partly filled d or f shell, its levels are less sure, since r²SCAN misplaces such a shell. That near the valence-band top, and at so high a charge, (+2/+1) may not lie in the gap at all, given the error of the correction for the cell's size.", "At a charge of −2, where it isn't stable, the last carriers may be the band's own, which only so small a cell holds near the defect. The level (+2/+1) lies inside r²SCAN's own valence band, and would leave the gap if it moved with that edge to HSE06's. The level (0/−1) lies inside r²SCAN's own conduction band, and would leave the gap if it moved with that edge to HSE06's.", "The chemical potentials rest on energies at 0 K in r²SCAN+rVV10, by our DFT code, of the elements, the host and any competing phases, each relaxed within its symmetry and searched for lower magnetic states in small cells. Those phases were picked from lists of known and predicted crystals by earlier calculations and learned potentials' estimates, so one may have been missed. Unmeasured cells that seem to be only the host with a little of the guest weren't counted."], "on HSE06": ["Our DFT code then relaxed the perfect cell and eight of the defect's structures in HSE06, on the same lattice but without dispersion forces. The perfect cell's atoms moved by up to 0.02 Å, which gained 0.16 eV, and the defect's structures were given the same moves beforehand. The valence-band top and the gap of 1.41 eV are HSE06's by our DFT code for the crystal's own cell, whose atoms were relaxed likewise, but on a k-mesh and with its symmetry kept. That widened the gap by 0.02 eV.", "At each structure's end our DFT code searched for a lower electronic state, with the net spin free. The atoms were held in that search, so it can miss a state that is lower only once they have moved. At a charge of −2 the state that counts is that search's, with opposed moments and no net spin, and lies 1.04 eV below the state with no net spin from which the search began, which is part of its gain on relaxing.", "At a charge of −1 the defect was also relaxed from the structure and spin that it has in DD-RSH-CAM, which gave no clearly lower state that it holds tightly. At a charge of −2 the defect was also relaxed from the structure and spin that it has in DD-RSH-CAM, which gave no clearly lower state that it holds tightly.", "With r²SCAN+rVV10, VASP also relaxed the states that are stable or nearly so in a larger supercell, of 114 atoms whose images lie 14.4 Å apart, and corrected them likewise. That changed their energies by 0.00 eV at +2, +0.01 eV at +1, 0.00 eV at 0, −0.03 eV at −1 and −0.05 eV at −2. In that cell they and the perfect crystal were last relaxed with four k-points in place of one, which by itself changed their energies by up to 0.01 eV. HSE06 wasn't run in that cell, and its energies at those charges are given the same changes. Any other charge takes the change of the nearest one that was repeated.", "As the Fermi level rises through the gap, the defect's charge goes from +2 to +1, then 0, then −1. (+2/+1) lies 0.42 eV above the valence-band top and 0.99 eV below the conduction-band bottom. (+1/0) lies 1.18 eV above the valence-band top and 0.23 eV below the conduction-band bottom. (0/−1) lies 1.37 eV above the valence-band top and 0.05 eV below the conduction-band bottom.", "Counting from the valence-band top, the study from r²SCAN+rVV10's energies, in HSE06's gap of 1.39 eV on r²SCAN's structure, has (+2/+1) at 0.16 eV; (+1/0) at 0.92 eV; (0/−1) at 1.22 eV.", "At a charge of +2, with four unpaired electrons and 85% of the atoms' spin on one Fe, it has 6 Se at 2.56 Å. At a charge of +1, with three unpaired electrons and 83% of the atoms' spin on one Fe, it has 4 Se at 2.29 to 2.39 Å. At a charge of 0, with two unpaired electrons and 70% of the atoms' spin on one Fe, it has 4 Se at 2.30 to 2.36 Å. At a charge of −1, with one unpaired electron and 49% of the atoms' spin on one Fe, it has 4 Se at 2.31 to 2.37 Å and 1 Mo at 2.81 Å.", "The defect's own relaxation in HSE06 gained 0.01 eV at +2, 0.04 eV at +1, 0.15 eV at 0, 0.21 eV at −1 and 1.06 eV at −2.", "At a charge of +2 the defect can capture an electron from the conduction-band bottom, which frees 0.99 eV. The atoms then rearrange, by 14.9 amu^½ Å in mass-weighted distance, and give 0.02 eV to phonons, so the emission peaks at 0.97 eV. An atom moves by 1.5 Å or more, even to the nearest copy of the final structure. They relax too little within the cell for the phonons' energy to be told from noise, but by a classical estimate the band is 0.07 eV wide at half its height at 300 K. As it came, that energy is 16 meV, for a Huang–Rhys factor of 1.2, which is only for information. Any error in HSE06's gap passes into these energies. One pair of parabolas doesn't describe so long a move, so the phonons' energy, the Huang–Rhys factor and the barrier can't be trusted. This isn't the light of a transition within Fe's own d or f shells, which wasn't calculated. With so little relaxation the barrier can't be told from noise either. This hybrid's light, as it's calculated here, wasn't checked against measurement.", "Each layer's mean position in its plane was held, since in a supercell one defect can make whole layers slide, as it couldn't in a large crystal. Where Fe has a partly filled d or f shell, its levels are less sure, since its starting structures and spins come from semilocal functionals, and a hybrid too can misplace such a shell.", "The charge 0 is stable by only 0.10 eV, which is within this method's error, so it may not be stable at all. The level (0/−1) lies so near the conduction-band bottom that the charge −1 may not be stable."], "on DD-RSH-CAM": ["Our DFT code then relaxed the perfect cell and eight of the defect's structures in DD-RSH-CAM, on the same lattice but without dispersion forces. The perfect cell's atoms moved by up to 0.02 Å, which gained 0.14 eV, and the defect's structures were given the same moves beforehand. The valence-band top and the gap of 1.38 eV are DD-RSH-CAM's by our DFT code for the crystal's own cell, whose atoms were relaxed likewise, but on a k-mesh and with its symmetry kept. That widened the gap by 0.02 eV. DD-RSH-CAM's share of exact exchange falls from 100% at short range to 8% at long range, which is the inverse of the crystal's electronic permittivity, and is half way between at 0.4 Å. Where a band edge is made of d levels whose shell isn't full, DD-RSH-CAM's gap can be far too wide: by 1 to 3 eV in the monoxides from MnO to NiO (Liu et al., 2020, J. Phys.: Condens. Matter 32, 015502). In our tests it is 0.7 eV too wide in TiO₂, whose shell is empty, and in LiCoO₂, whose cobalt has no moment, it is 6.5 eV where HSE06 gives 4.2.", "At a charge of +1 the relaxation missed a lower structure, that of the next charge, so its levels aren't settled.", "A carrier is widely spread in the hybrid. Such an electron's level is less sure, and for interstitial 3d metals in Si has come out too shallow. The levels beside a charge of 0 aren't settled.", "At each structure's end our DFT code searched for a lower electronic state, with the net spin free. The atoms were held in that search, so it can miss a state that is lower only once they have moved. At a charge of +1 the state that counts is that search's, with three unpaired electrons, and lies 0.14 eV below the state with three unpaired electrons from which the search began, which is part of its gain on relaxing.", "At a charge of −1 the defect was also relaxed from the structure and spin that it has in HSE06, which gave no clearly lower state that it holds tightly. At a charge of −2 the defect was also relaxed from the structure and spin that it has in HSE06, which gave the state that counts, whose gain on relaxing is from there.", "With r²SCAN+rVV10, VASP also relaxed the states that are stable or nearly so in a larger supercell, of 114 atoms whose images lie 14.4 Å apart, and corrected them likewise. That changed their energies by 0.00 eV at +2, +0.01 eV at +1, 0.00 eV at 0, −0.03 eV at −1 and −0.05 eV at −2. In that cell they and the perfect crystal were last relaxed with four k-points in place of one, which by itself changed their energies by up to 0.01 eV. DD-RSH-CAM wasn't run in that cell, and its energies at those charges are given the same changes. Any other charge takes the change of the nearest one that was repeated.", "As the Fermi level rises through the gap, the defect's charge seems to go from +2 to 0. (+2/0) isn't settled, and came out 1.01 eV above the valence-band top and 0.37 eV below the conduction-band bottom. It takes more than one electron at once (negative U), and there the charge +1 lies 0.17 eV higher. No negative state was found to be stable in the gap (though the crossing (0/−2) lies only 0.04 eV inside the conduction band).", "Counting from the valence-band top, the study from r²SCAN+rVV10's energies, in HSE06's gap of 1.4 eV, has (+2/+1) at 0.16 eV; (+1/0) at 0.92 eV; (0/−1) at 1.22 eV. That puts (+2/+1) 1.23 eV, (+1/0) 0.47 eV and (0/−1) 0.17 eV below HSE06's conduction-band bottom.", "At a charge of +2, with four unpaired electrons and 89% of the atoms' spin on one Fe, it has 6 Se at 2.57 Å. At a charge of 0, with four unpaired electrons and 82% of the atoms' spin on one Fe, it has 6 Se at 2.58 Å.", "At a charge of −2 it can rearrange, but the best such structure that was found misses being stable by 0.08 eV where it comes nearest: it has 4 Se at 2.35 to 2.45 Å.", "The defect's own relaxation in DD-RSH-CAM gained 0.04 eV at +2, 0.24 eV at +1, 0.10 eV at 0, 0.53 eV at −1 and 0.13 eV at −2. At a charge of 0 a carrier has a wide orbital, which in so small a cell gains up to 0.14 eV too much by exchange with itself, so it may be bound that much less.", "The following capture's numbers are only for information, and aren't settled, since one of its two states isn't counted as stable. At a charge of 0 the defect can capture a hole from the valence-band top, which frees 0.85 eV. Its luminescence isn't settled, since with the atoms held the charge of +1 came out below its relaxed state, so these numbers are only for information. The relaxation is −0.20 eV within the cell, and −0.17 eV with the correction for its size, which would put the emission's peak at 1.02 eV. This capture is at the level (+1/0), 0.85 eV above the valence-band top and 0.54 eV below the conduction-band bottom. That isn't among the levels above, since the state at a charge of +1 misses being stable by 0.17 eV where it comes nearest. In that state, with three unpaired electrons and 77% of the atoms' spin on one Fe, it has 4 Se at 2.36 to 2.43 Å and 1 Mo at 2.85 Å.", "Each layer's mean position in its plane was held, since in a supercell one defect can make whole layers slide, as it couldn't in a large crystal. Where Fe has a partly filled d or f shell, its levels are less sure, since its starting structures and spins come from semilocal functionals, and a hybrid too can misplace such a shell."]}, "run_times": ["HSE06 single point, with a search for lower states, in our DFT code, 2 runs (54 to 55 atoms): 476 to 1,078 s each on 8 vCPUs (AMD EPYC).", "HSE06 relaxation, with a search for lower states, in our DFT code, 10 runs (54 to 55 atoms): 278 to 8,383 s each on 8 vCPUs (AMD EPYC, Intel Xeon).", "HSE06 band edges of the host in our DFT code, 2 runs (6 atoms): 14 to 16 s each on 16 vCPUs (AMD EPYC, Intel Xeon).", "HSE06 relaxation of the host's own cell in our DFT code (6 atoms): 10 s on 8 vCPUs (AMD EPYC).", "DD-RSH-CAM single point, with a search for lower states, in our DFT code, 2 runs (54 to 55 atoms): 1,827 to 7,264 s each on 8 vCPUs (AMD EPYC, Intel Xeon).", "DD-RSH-CAM relaxation, with a search for lower states, in our DFT code, 11 runs (54 to 55 atoms): 392 to 24,113 s each on 8 vCPUs (AMD EPYC, Intel Xeon).", "DD-RSH-CAM band edges of the host in our DFT code, 2 runs (6 atoms): 22 to 23 s each on 16 vCPUs (AMD EPYC, Intel Xeon).", "DD-RSH-CAM relaxation of the host's own cell in our DFT code (6 atoms): 13 s on 8 vCPUs (AMD EPYC).", "HSE06 single point of a reference in our DFT code (1 atoms): 43 s on 8 vCPUs (AMD EPYC).", "r²SCAN+rVV10 single point, with a search for lower states, in our DFT code, 5 runs (54 to 55 atoms): 128 to 2,768 s each on 8 vCPUs (AMD EPYC, Intel Xeon).", "r²SCAN+rVV10 single point of a reference in our DFT code (1 atoms): 4 s on 8 vCPUs (AMD EPYC)."]}